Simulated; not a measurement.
{"guest": "F", "face": "W(110)", "about": "F on the face and between the atoms under it. That bears on whether it gathers at the face of a growing film of W, or is buried in it.", "coverage": "3 F atoms in the cell, or 5.3 on each nm². One goes under the face while the others stay on their sites.", "method": "Plane-wave PAW DFT in VASP 6.6.1, with its usual datasets at 450 eV. rev-vdW-DF2 made the structures, from the proposals of the learned potential PET-MAD. RPBE, BEEF-vdW and r²SCAN+rVV10 are single points on those, with all lengths scaled to each one's own lattice. The face is an ideal one, in a small cell with no other defect, and energies are electronic unless they say otherwise. The slab is W48, 11.1 Å thick with its lowest 16 atoms held, in a cell of 0.57 nm² by 24.7 Å. Its k-mesh is 3×3 for structures and 5×5 for energies, which are extrapolated from a Gaussian smearing of 0.2 eV, and have a dipole correction. The slab's runs have no spin, and each state was tested for a magnet from one start in rev-vdW-DF2. Against rev-vdW-DF2's, lengths are +0.8% in RPBE, +0.5% in BEEF-vdW, -0.1% in r²SCAN+rVV10. A depth is measured from the surface that a ball of radius 4 Å traces as it rolls over the film's nuclei. An atom is on the face where that is negative, shallow down to 2.15 Å, and deep from there to 4.3 Å.", "search": "PET-MAD relaxed 64 layers on the lone atom's sites, and DFT 3 of them. The layer is the lowest whose atoms all stay apart and on the face. It was then lowered by 1 move of a single atom to a better site on the face. The atom that goes under is PET-MAD's most weakly bound, among those whose removal moves no other by over 0.9 Å, if there are any. PET-MAD relaxed 376 starts of that atom, on the face and under it, and found 47 minima that leave the other atoms on their sites. DFT relaxed the lowest few of each zone, and also started in up to three shallow holes where PET-MAD has no minimum. A zone's state is the lowest that ended there. Any structure in which whole planes of the film had slid was set aside, even if lower, since these values are for the unfaulted film. PET-MAD then tried 0 bands between near minima, and 0 pushes of the atom. A top is the highest saddle that DFT converged on the lowest route that was found between two states, and was followed down on both sides. A route may begin at any site on the face whose depth is less than −0.8 Å, since moves along the face are taken to be easier. A lower state or route may exist, and a hop this near the face needn't have the bulk's barrier. Last, as a test, each buried state with a film atom over 0.6 Å off its clean site was shaken at random, by about 0.08 Å an atom, and relaxed again. One such shake can miss an unstable state.", "known_errors": ["Our check against measurements, mostly quoted ones, had only lone atoms in pure metals, with no halogen and only two on a lattice site. It added the interstitials' zero-point energies. For the deepest H's energy against the enthalpy of solution in the bulk, in 14 cases (H), rev-vdW-DF2 was off by a mean 0.11 eV (24% of their mean size), and by 21% in the changes between them, which met our mark. The first figure is 42% in RPBE, 52% in BEEF-vdW and 23% in r²SCAN+rVV10. For the face's state against the deepest, beside the enthalpy of segregation, in 15 cases (C, S, Si and H), rev-vdW-DF2 was off by a mean 0.29 eV (23% of their mean size), and by 56% in the changes between them, which missed our mark. The first figure is 25% in RPBE, 25% in BEEF-vdW and 30% in r²SCAN+rVV10. Those on a lattice site were off by 0.70 eV (50%) and 0.75 eV (79%), against measurements that we had marked beforehand as weak.", "For the barriers against measured ones, most of which are of diffusion in the bulk and were set beside the inner hop's, in 15 cases (C, H, N and O), rev-vdW-DF2 was off by a mean 0.24 eV (18% of their mean size), and by 34% in the changes between them, which missed our mark. The first figure is 17% in RPBE, 19% in BEEF-vdW and 19% in r²SCAN+rVV10.", "In random samples, the differences between a case's states and tops moved by a mean 0.01 eV (1% of their mean size) and at most 0.10 eV, in 174 cases, with two more k-points each way in rev-vdW-DF2. Lone atoms' formation energies then moved by a mean 0.01 eV (1% of their mean size) and at most 0.14 eV, in 171 cases. The Bader charges' grid wasn't tested.", "Our DFT code, a second code with its own datasets, differed on the energies between states and tops by a mean 0.02 eV (1% of their mean size) and at most 0.14 eV, in 122 cases, and in r²SCAN+rVV10 by a mean 0.02 eV (1% of their mean size) and at most 0.15 eV, in 122 cases. It didn't repeat the formation energies.", "On lattice sites, a larger slab moved those differences in rev-vdW-DF2 by a mean 0.11 eV (13% of their mean size) and at most 0.53 eV, in 18 cases, and the formation energies by a mean 0.09 eV (5% of their mean size) and at most 0.59 eV, in 20 cases.", "Between the atoms, a larger slab moved those differences in rev-vdW-DF2 by a mean 0.08 eV (4% of their mean size) and at most 0.37 eV, in 9 cases, and the formation energies by a mean 0.05 eV (4% of their mean size) and at most 0.20 eV, in 9 cases.", "With three times the starts, on the same potential, 1 of 119 states and 1 of 15 tops were new or over 0.05 eV lower."], "barriers": {"from the face to the shallow state": "None is given, as the shallow state fell when shaken.", "from the shallow state to the deep state": "None is given, as the shallow state fell when shaken."}, "run_times": ["rev-vdW-DF2 single points on a crystal at several volumes in VASP (1 atoms): 403 s on 16 vCPUs (AMD EPYC).", "RPBE single points on a crystal at several volumes in VASP (1 atoms): 21 s on 16 vCPUs (AMD EPYC).", "BEEF-vdW single points on a crystal at several volumes in VASP (1 atoms): 228 s on 16 vCPUs (Intel Xeon).", "r²SCAN+rVV10 single points on a crystal at several volumes in VASP (1 atoms): 94 s on 16 vCPUs (AMD EPYC).", "a search with the learned potential PET-MAD, 9 runs (48 to 51 atoms): 16 to 522 s each on 16 vCPUs (AMD EPYC, Intel Xeon).", "rev-vdW-DF2 relaxation of a slab in VASP, with the learned potential PET-MAD choosing the steps, 23 runs (48 to 51 atoms): 689 to 4,622 s each on 16 vCPUs (AMD EPYC, Intel Xeon).", "rev-vdW-DF2 single point on a slab in VASP, with Bader's charges by critic2, 10 runs (48 to 51 atoms): 602 to 1,241 s each on 16 vCPUs (AMD EPYC, Intel Xeon).", "RPBE, BEEF-vdW and r²SCAN+rVV10 single points on a slab in VASP, 5 runs (48 to 51 atoms): 2,260 to 4,917 s each on 16 vCPUs (AMD EPYC, Intel Xeon).", "rev-vdW-DF2 test for spin in VASP (48 atoms): 1,117 s on 16 vCPUs (AMD EPYC).", "rev-vdW-DF2 test for spin, force constants of a guest, and single point without it in VASP, 5 runs (51 atoms): 1,883 to 3,840 s each on 16 vCPUs (AMD EPYC, Intel Xeon).", "rev-vdW-DF2 band between two minima in VASP, with the learned potential PET-MAD choosing the steps (51 atoms): 10,693 s on 32 vCPUs (AMD EPYC).", "rev-vdW-DF2 relaxation of a molecule, and its single points in four functionals, in VASP, 2 runs (2 atoms): 132 to 278 s each on 16 vCPUs (AMD EPYC, Intel Xeon)."]}